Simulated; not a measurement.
{"formula": "Ba4AmO5", "space_group": "I4", "property": "orbital make-up of the electronic states", "method": {"name": "r²SCAN, with Löwdin's projections of the states", "program": "our DFT code", "known_error": "In our tests on 61 crystals, our DFT code and VASP agreed within 0.05 eV on a centre and 1 point on a share nine times in ten, but another choice of orbitals often changes a share by 10 to 60% of itself, and typically moves a centre by 0.1 eV, or by 0.3 for an early metal's d and 0.7 for a metal's p."}, "notes": ["Our DFT code projects the states on free atoms' orbitals, made orthogonal by Löwdin's method, and our own script averages over energy, so counts and shares are approximate.", "A shell's centre is the mean energy of the middle 80% of its filled states, over all its element's atoms, and its marks are the means around their 10% and 90% points. Its count includes its share of the bonds, so a formally empty shell has one too.", "What a shell has below the lowest energy that is counted, as in the 2s bands of N, O and F, is left out, so its count can be short.", "Energies are from the Fermi level, and states are counted down to −12 eV, or −17 for Ba 5p. A shell may have gaps between its marks, so its centre is a mean and needn't be a level. Weight in a distant band can pull a mark far out, and the centre too.", "In reality the 5f states of Am are much changed by spin–orbit coupling and by correlation, which are left out, so their figures are only a rough guide.", "Densities of states are of both spins, and are converged to about 5%, except beside narrow peaks and in dips. Those at the Fermi level are averaged over about 0.1 eV, so beside a steep edge they take in its tail.", "The rest of the states lies in shells that aren't named, such as most elements' outer s, or in no orbital, as between the atoms. Most metals' empty p shells aren't projected on, so their neighbours' counts and shares take in part of that weight.", "The empty d shell of Ba is projected on for the shares, and not for the counts.", "The d shells of Ba and Am are wide enough to take in part of the neighbours' states, so their weight in the filled states and at the Fermi level can be too high.", "These states are calculated without spin–orbit coupling, which would split Ba 5p.", "The remaining notes are on the crystal's structure and ground state.", "Nearly all the compounds of Am from which the hull is built are copies of like elements' compounds, so a missing competing phase is likelier than usual.", "A partly filled 5f shell has several states in r²SCAN, and a calculation can end in one that is up to 0.1 eV per atom above the lowest, with another gap and another ranking of the magnetic orders. In our tests, r²SCAN's volumes for metals with moments on americium ran from 4 to 15% too large. In our tests against measurement, r²SCAN bound trivalent americium too weakly, by about 0.8 eV for each Am atom, and tetravalent by 0.4. So it can make americium divalent where it really isn't.", "The ground state's moments on americium are the spins alone, without the orbital moments that spin–orbit coupling brings. In trivalent americium, the usual kind, the orbital moment cancels the spin, so americium may really have no moment.", "DFT can miss strong correlation in the 5f bands of americium, so the real states at the Fermi level may be quite different.", "Without a U, r²SCAN can turn an insulating oxide or halide with moments into a metal.", "r²SCAN can give a metal moments that are too large, or that the real one lacks, and can choose the wrong order."], "caution": "Some of these results are doubtful; see the notes after them.", "values": {"filled_shells": {"Ba 5p": {"electrons_per_atom": 5.8, "centre_eV": -13.71, "lower_mark_eV": -14.3, "upper_mark_eV": -13.1}, "Am 6d": {"electrons_per_atom": 1.1, "centre_eV": -4.02, "lower_mark_eV": -4.6, "upper_mark_eV": -1.7}, "Am 5f": {"electrons_per_atom": 6.7, "centre_eV": -0.34, "lower_mark_eV": -1.2, "upper_mark_eV": -0.1}, "O 2p": {"electrons_per_atom": 5.2, "centre_eV": -3.86, "lower_mark_eV": -4.6, "upper_mark_eV": -3.2}}, "states_at_the_fermi_level_per_eV_per_atom": 0.17, "mean_states_per_eV_per_atom_in_ranges_from_the_fermi_level": {"−1.5 to 0 eV": 0.47, "−0.3 to 0 eV": 0.77, "0 to 0.3 eV": 0.096, "0 to 1.5 eV": 0.25}, "shares_at_the_fermi_level_percent": {"Am 5f": 82, "Ba 5d": 11, "O 2p": 4, "Am 6d": 2, "the rest": 1}, "states_at_the_fermi_level_per_eV_per_atom_of_its_element": {"Ba 5d": 0.045, "Am 6d": 0.031, "Am 5f": 1.41, "O 2p": 0.015}}, "structure": {"cell": {"a": 8.547, "c": 5.565}, "sites": [["Ba", "8c", 0.1023, 0.2982, 0], ["Am", "2a", 0, 0, 0.483], ["O", "2a", 0, 0, 0.0785], ["O", "8c", 0.0923, 0.2805, 0.5137]], "relaxed_in": "r²SCAN", "starting_structure": "a guess, made by putting other elements into another crystal's structure, with its cell estimated from like compounds, by learned potentials and a fit to DFT's volumes"}, "ground_state": {"method": "r²SCAN", "program": "our DFT code", "energy_above_hull_meV_per_atom": 22, "magnetic_order": "antiferromagnetic"}, "notes_on_the_results": {"notes": ["Averaged over about 0.1 eV, the curve that gives the ranges' means has 0.504 at its own Fermi level, so the figures at the Fermi level depend much on how the states are smeared and sampled.", "Within 1.5 eV of the Fermi level the density of states, per eV and atom and averaged over about 0.1 eV, is highest (2.35) at −0.40 eV. It stays above half of that from −0.53 to −0.33 eV. Unaveraged, it is under 0.002, as in a gap or a very light band, from about −2.90 to −0.50 eV."]}, "run_times": {"this_property": ["Our DFT code, r²SCAN single point with density of states, 2 runs (20 atoms, 112 k-points, 768-point k-mesh for the density of states, spin-polarised): 4.2 to 4.7 min each on 16 vCPUs (Intel Xeon).", "Of these, the runs added for the analysis of the shells (methods run: r²SCAN) used 75 vCPU-minutes.", "Of these, the runs added for the analysis of the Fermi level (methods run: r²SCAN) used 67 vCPU-minutes.", "A calculation may also rest on runs that weren't added for it."]}}